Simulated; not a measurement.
{"formula": "MgB2", "space_group": "P6/mmm", "property": "the optical frequencies, with the atoms that move in each", "method": {"name": "lattice dynamics at Γ, starting from the crystal as relaxed in r²SCAN+D4", "program": "our DFT code", "run_in": "r²SCAN+D4", "as_run": ["Our DFT code calculated the vibrations at Γ from displacements in r²SCAN+D4, for the relaxed crystal."], "in_general": "The harmonic frequencies at the zone centre of the primitive cell are calculated in the ground state's own method and magnetic order, for a metal or an insulator. They leave out the longitudinal shift, anharmonicity and the rest of the zone, so they can't show that a crystal is stable. Against 15 or more crystals' measurements, r²SCAN's and HSE06's highest frequency was typically 2 or 3% off, more if soft. Our DFT code gives the force constants, or VASP the forces on displaced atoms, from which our own scripts take them. The scripts impose the crystal's symmetry and the acoustic sum rule, and find the modes."}, "notes": ["Our DFT code calculated the vibrations at Γ from displacements in r²SCAN+D4, for the relaxed crystal."], "values": {"lowest_optical_vibration_at_Γ_in_cm⁻¹": 349, "highest_vibration_at_Γ_without_the_longitudinal_shift_in_cm⁻¹": 714}, "structure": {"cell": {"a": 3.06, "c": 3.494}, "sites": [["Mg", "1a", 0, 0, 0], ["B", "2d", "1/3", "2/3", 0.5]], "relaxed_in": "r²SCAN+D4", "starting_structure": "a measured one from the Crystallography Open Database"}, "notes_on_the_results": {"notes": ["Optical vibrations at Γ in cm⁻¹, each with the element that has the largest share of its kinetic energy: 349 (×2, 53% B), 412 (53% B), 542 (×2, 100% B), 714 (100% B).", "Each element's frequency in cm⁻¹, if one of its atoms moved in every primitive cell, all in step, with the other atoms held, as a root mean square over sites and directions: Mg 255 and B 468. That leaves out the forces between an atom and its own copies, the nearest 3.1 Å away, so an atom that moved alone could be far faster. The root mean square of all the frequencies at Γ, with the three acoustic ones as zero, is 410 cm⁻¹."]}, "run_times": {"this_calculation": ["Our DFT code, r²SCAN+D4 finite-difference Γ-point phonons with their ground state (3 atoms, 8,379 k-points): 42 s on 16 vCPUs (Intel Xeon)."]}}